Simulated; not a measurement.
{"series": "Capture at the (-3/-4) level of Pd on a cation's site, in several hosts", "what_changes": "the host", "about": "These values are gathered from the members' own records, and the series may have further members that aren't given here. A pair of members is compared in the methods that have both. The methods disagree on it if two put it in opposite orders, each by more than any stated margin, and it's otherwise too close to tell if one is within that margin. Signs are counted likewise. A percentage is null where the mean size is within the margin. Agreement between methods doesn't show that they're right.", "quantities": [{"quantity": "the level above the valence band, in eV", "methods_and_checks": ["DFT, in supercells of 120 to 224 sites, with the screened hybrid HSE06, r²SCAN with 1/ε∞ of exact exchange (DD-r²SCAN), the middle-range hybrid HISS and plain r²SCAN. Each has its own band edges and its own curves, along the line between the two charges' minima. A small v is a vacancy. HSE06's levels passed their lab check, missing 55 measured ones, mostly in Si, Ge and GaN, by 0.13 eV on average (10% of the gap), while HISS's and r²SCAN's failed it. HSE06's differences within a host missed by 0.14 eV, nearly their own mean size, its only three in oxides were about 0.4 eV too shallow, and no gate oxide or silicon nitride was checked."], "members": [{"member": "Pd_Zr in monoclinic ZrO₂", "note": "Its own record has further notes. In Pd_Zr(-4), Pd has left its site.", "HSE06": 4.57, "DD-r²SCAN": 5.11, "HISS": 5.56, "r²SCAN": 3.69}, {"member": "Pd_Hf in monoclinic HfO₂", "note": "Its own record has further notes. In Pd_Hf(-4), Pd has left its site.", "HSE06": 4.81, "DD-r²SCAN": 5.44, "HISS": 5.79, "r²SCAN": 3.9}, {"member": "Pd_Si in β-Si₃N₄", "note": "Its own record has further notes.", "HSE06": 4.55, "r²SCAN": 3.83}], "agreement": {"margin": 0.03, "all methods": {"on_each_member's_sign": {"agree": 3, "disagree": 0}, "on_each_pair's_order": {"agree": 2, "disagree": 0, "too_close_to_tell": 1}}, "r²SCAN against HSE06": {"on_each_member's_sign": {"agree": 3, "disagree": 0}, "on_each_pair's_order": {"agree": 2, "disagree": 0, "too_close_to_tell": 1}, "mean_difference": -0.837, "mean_absolute_difference_as_percent_of_the_mean_size": 18.0, "mean_absolute_difference_in_changes_between_members_as_percent_of_their_mean_size": 73.1}, "DD-r²SCAN against HSE06": {"on_each_member's_sign": {"agree": 2, "disagree": 0}, "on_each_pair's_order": {"agree": 1, "disagree": 0}, "mean_difference": 0.585, "mean_absolute_difference_as_percent_of_the_mean_size": 12.5, "mean_absolute_difference_in_changes_between_members_as_percent_of_their_mean_size": 37.5}, "HISS against HSE06": {"on_each_member's_sign": {"agree": 2, "disagree": 0}, "on_each_pair's_order": {"agree": 1, "disagree": 0}, "mean_difference": 0.985, "mean_absolute_difference_as_percent_of_the_mean_size": 21.0, "mean_absolute_difference_in_changes_between_members_as_percent_of_their_mean_size": 4.2}}}, {"quantity": "the mean of the two charges' relaxation energies, in eV", "methods_and_checks": ["DFT, in supercells of 120 to 224 sites, with the screened hybrid HSE06, r²SCAN with 1/ε∞ of exact exchange (DD-r²SCAN), the middle-range hybrid HISS and plain r²SCAN. Each has its own band edges and its own curves, along the line between the two charges' minima. A small v is a vacancy. These missed their lab check: 20 in HSE06, mostly in GaN, were too large by 0.17 eV on average (53% of their mean), as an offset and not a factor, though changes within a host were good to 28%."], "members": [{"member": "Pd_Zr in monoclinic ZrO₂", "note": "Its own record has further notes. In Pd_Zr(-4), Pd has left its site.", "HSE06": 1.77, "DD-r²SCAN": 1.85, "HISS": 1.96, "r²SCAN": 1.57}, {"member": "Pd_Hf in monoclinic HfO₂", "note": "Its own record has further notes. In Pd_Hf(-4), Pd has left its site.", "HSE06": 1.93, "DD-r²SCAN": 2.01, "HISS": 2.1, "r²SCAN": 1.73}, {"member": "Pd_Si in β-Si₃N₄", "note": "Its own record has further notes.", "HSE06": 1.11, "r²SCAN": 1.01}], "agreement": {"margin": 0.03, "all methods": {"on_each_member's_sign": {"agree": 3, "disagree": 0}, "on_each_pair's_order": {"agree": 3, "disagree": 0}}, "r²SCAN against HSE06": {"on_each_member's_sign": {"agree": 3, "disagree": 0}, "on_each_pair's_order": {"agree": 3, "disagree": 0}, "mean_difference": -0.167, "mean_absolute_difference_as_percent_of_the_mean_size": 10.4, "mean_absolute_difference_in_changes_between_members_as_percent_of_their_mean_size": 12.2}, "DD-r²SCAN against HSE06": {"on_each_member's_sign": {"agree": 2, "disagree": 0}, "on_each_pair's_order": {"agree": 1, "disagree": 0}, "mean_difference": 0.08, "mean_absolute_difference_as_percent_of_the_mean_size": 4.3, "mean_absolute_difference_in_changes_between_members_as_percent_of_their_mean_size": 0.0}, "HISS against HSE06": {"on_each_member's_sign": {"agree": 2, "disagree": 0}, "on_each_pair's_order": {"agree": 1, "disagree": 0}, "mean_difference": 0.18, "mean_absolute_difference_as_percent_of_the_mean_size": 9.7, "mean_absolute_difference_in_changes_between_members_as_percent_of_their_mean_size": 12.5}}}, {"quantity": "the classical barrier to capturing an electron, in eV, where the level is in the gap and the curves give one under 2.5", "methods_and_checks": ["DFT, in supercells of 120 to 224 sites, with the screened hybrid HSE06, r²SCAN with 1/ε∞ of exact exchange (DD-r²SCAN), the middle-range hybrid HISS and plain r²SCAN. Each has its own band edges and its own curves, along the line between the two charges' minima. A small v is a vacancy. These missed their lab check: half of 16 in HSE06 were 0.12 to 2.3 eV where the measured activation energy is under 0.09, so a high one doesn't show that the real capture is slow."], "members": [{"member": "Pd_Zr in monoclinic ZrO₂", "note": "Its own record has further notes. In Pd_Zr(-4), Pd has left its site."}, {"member": "Pd_Hf in monoclinic HfO₂", "note": "Its own record has further notes. In Pd_Hf(-4), Pd has left its site."}, {"member": "Pd_Si in β-Si₃N₄", "note": "Its own record has further notes.", "HSE06": 0.0, "r²SCAN": 0.01}]}, {"quantity": "the classical barrier to capturing a hole, in eV, where the level is in the gap and the curves give one under 2.5", "methods_and_checks": ["DFT, in supercells of 120 to 224 sites, with the screened hybrid HSE06, r²SCAN with 1/ε∞ of exact exchange (DD-r²SCAN), the middle-range hybrid HISS and plain r²SCAN. Each has its own band edges and its own curves, along the line between the two charges' minima. A small v is a vacancy. These missed their lab check: half of 16 in HSE06 were 0.12 to 2.3 eV where the measured activation energy is under 0.09, so a high one doesn't show that the real capture is slow."], "members": [{"member": "Pd_Zr in monoclinic ZrO₂", "note": "Its own record has further notes. In Pd_Zr(-4), Pd has left its site. HSE06's rests on an extended curve."}, {"member": "Pd_Hf in monoclinic HfO₂", "note": "Its own record has further notes. In Pd_Hf(-4), Pd has left its site. HSE06's is not found, as too few points count."}, {"member": "Pd_Si in β-Si₃N₄", "note": "Its own record has further notes. HSE06's is over 2.5."}]}]}